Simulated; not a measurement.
{"formula": "Ag2FeI4", "space_group": "I-42m", "property": "refractive index and optical absorption", "method": {"name": "r²SCAN+U+rVV10 by independent particles, moved to HSE06's gap, without excitons, local fields, phonons or spin–orbit coupling", "program": "dft", "known_error": "We have no test on magnets, and in our tests on 54 other crystals with direct gaps over 1.2 eV, it missed the refractive index measured below the gap by 3% on average."}, "notes": ["In a magnet one shift for all transitions is crude, and those within an ion's own shell, which colour many such crystals, are missing. If p, d or f levels of I form a band edge, spin–orbit coupling mixes them, which can brighten a weak or forbidden transition, though not one that parity forbids, and can shrink the spread between polarisations.", "The onsets share the error of HSE06's gap. In our tests on 44 magnetic insulators of 3d metals, HSE06 missed the measured gap, mostly an edge of absorption, by 0.7 eV on average, and was usually too wide.", "The remaining notes are on the crystal's structure and ground state.", "In our tests on five chlorides and bromides, the gap in r²SCAN with a U was up to 1.5 eV too narrow.", "With spin–orbit coupling a gap in r²SCAN+U+rVV10 is usually too narrow, so it needn't be nearer the real one than the gap without.", "r²SCAN+U+rVV10 can choose the wrong magnetic order, or give one to a crystal that really has none."], "caution": "Some of these results are doubtful; see the notes after them.", "values": {"refractive_index_at_long_wavelengths": 2.09, "electronic_permittivity": 4.39, "refractive_index_at_589_nm": 2.19, "refractive_index_at_589_nm_by_polarisation": {"across c": 2.19, "along c": 2.2}, "birefringence_at_long_wavelengths": 0.003, "birefringence_at_589_nm": 0.008, "abbe_number": 14, "onset_of_direct_absorption_at_1_per_μm_eV": 3.02, "onset_above_band_gap_eV": 0.16, "onset_of_direct_absorption_at_10_per_μm_eV": 3.47, "direct_absorption_at_589_nm_per_μm": 0, "efficiency_of_an_ideal_solar_cell_0.5_μm_thick_by_direct_absorption_percent": 4.3}, "structure": {"cell": {"a": 6.346, "c": 12.406}, "sites": [["Ag", "4d", 0, 0.5, 0.25], ["Fe", "2a", 0, 0, 0], ["I", "8i", 0.2527, 0.2527, 0.1128]], "relaxed_in": "r²SCAN+U+rVV10 (U = 2.5 eV on Fe)", "starting_structure": "a calculated one, made by putting other elements into a structure from the Materials Project or the Crystallography Open Database and relaxing it with the learned potential PET-OMat"}, "ground_state": {"method": "r²SCAN+U+rVV10", "program": "dft", "energy_above_hull_meV_per_atom": 30, "magnetic_order": "antiferromagnetic"}, "notes_on_the_results": {"notes": ["Every transition is moved up by 0.78 eV, which makes the least direct gap 2.92 eV, as in HSE06. The band gap in HSE06 is 2.86 eV, and without phonons nothing is absorbed between the two.", "The transition across r²SCAN+U+rVV10's least direct gap is weak: its Kane energy 2|p|²/m is 0.16 eV, as a mean over polarisations (0.23 across c and 0.01 along c). That is summed over the 2 transitions within about 0.03 eV of the lowest. The first transition at that point whose mean Kane energy is 1 eV or more lies 0.71 eV higher.", "Some polarisation reaches 1 per μm at 2.94 eV, and at 3.18 eV all of them do, a spread of 0.24 eV. By axis, it is first reached at 3.10 eV across c and 3.00 eV along c. In between, the strongest absorption falls back to 0.94 per μm, at 2.99 eV.", "Up to 10 eV, the mean ε₂, smoothed by 0.1 eV, has a peak of 7.6 at 8.5 eV.", "Sunlight (AM1.5G) offers 2.7 mA/cm² above the band gap of 2.86 eV, of which a film 500 nm thick on a mirror, with no reflection at its front, absorbs 1.8 by direct transitions. With only the radiative loss of a perfect absorber with that gap, a film's efficiency would be 4.3%.", "The order of its spins splits polarisations that the given structure makes alike, so the spread of the onsets is unsure, and the birefringence may owe something to that order.", "Spin–orbit coupling, which is left out, narrows the band gap by an estimated 0.18 eV, and may move the onsets by as much. The Abbe number would be lower, with the edge so near to blue light."]}, "run_times": {"this_property": ["HSE06 single point with band energies (14 atoms, 25 k-points, bands at 8 k-points, spin-polarised): 89 s on 16 vCPUs (AMD EPYC).", "r²SCAN+U+rVV10 single point with independent-particle optics (14 atoms, 108 k-points, 217 bands, k·p interpolation between the k-points, spin-polarised): 3.7 min on 16 vCPUs (Intel Xeon).", "r²SCAN+U+rVV10 single point with independent-particle optics (14 atoms, 108 k-points, 1 k-point for the optics, 39 empty bands, spin-polarised): 3.4 min on 16 vCPUs (Intel Xeon).", "Together these used 2.3 vCPU-hours."]}}